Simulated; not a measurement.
{"formula": "MnPtCu2", "space_group": "P4/mmm", "property": "electric field gradients and quadrupole couplings", "method": {"name": "r²SCAN", "program": "dft", "known_error": "These runs use the DFT code's usual PAW data, as the ground state did."}, "notes": ["The gradients are for atoms at rest. Vzz is the tensor's principal value of largest size. A coupling is the size of eQVzz/h, for the isotope's tabulated quadrupole moment Q (Stone, IAEA, INDC(NDS)-0833, 2021).", "Spin–orbit coupling is left out, which can move the gradients at and beside Pt. In our tests it moved some heavy elements' by next to nothing, and Bi's in Bi₂Se₃ by over half.", "We haven't compared a gradient at Pt with measurement, so the known error doesn't cover it.", "The gradients are those of the magnetic state, whose order, uneven filling of the orbitals or slight distortion can give a site a gradient or an asymmetry that the structure's symmetry forbids. Where it makes a site's atoms differ, the largest is given. An NQR line leaves out the hyperfine field of that order, which would split it.", "The remaining notes are on the crystal's structure and ground state.", "r²SCAN can give a metal moments that are too large, or that the real one lacks, and can choose the wrong order."], "caution": "Some of these results are doubtful; see the notes after them.", "structure": {"cell": {"a": 3.759, "c": 3.756}, "sites": [["Mn", "1a", 0, 0, 0], ["Pt", "1c", 0.5, 0.5, 0], ["Cu", "2e", 0, 0.5, 0.5]], "relaxed_in": "r²SCAN", "starting_structure": "a calculated one from the Alexandria database"}, "values": {"sites": {"Mn": {"Vzz_1e21_V_per_m2": 3.62, "asymmetry": 0.0, "isotope": "55Mn", "quadrupole_coupling_size_MHz": 28.9, "highest_NQR_line_MHz": 8.68}, "Pt": {"Vzz_1e21_V_per_m2": -1.08, "asymmetry": 0.0, "Vzz_axis": "along c"}, "Cu": {"Vzz_1e21_V_per_m2": 3.23, "asymmetry": 0.21, "isotope": "63Cu", "quadrupole_coupling_size_MHz": 17.2, "highest_NQR_line_MHz": 8.66}}}, "ground_state": {"method": "r²SCAN", "program": "dft", "energy_above_hull_meV_per_atom": 59, "magnetic_order": "ferromagnetic", "kind_of_order_is_decided_in_this_method": false}, "notes_on_the_results": {"notes": ["By Löwdin's projections in the DFT code, Pt's d orbitals hold 9.22 electrons, and dxy + dx²−y² − (dxz + dyz)/2 − dz² is −0.01, with z along the axis of Vzz. These counts move charge from anions to cations, so they compare only between sites with like neighbours, and to about 0.03 electron. A positive imbalance makes Vzz more positive, but uneven p orbitals, which aren't counted, often outweigh it.", "The gradient at Pt is what is left of large parts that cancel.", "At Mn and Cu, a coarser mesh of k-points may change the gradient by up to a quarter, or by 0.04 × 10²¹ V/m² where it is small.", "The remaining notes are on the crystal's structure and ground state.", "The magnetic order is undecided, since the lowest states are too close to rank with confidence."]}, "run_times": {"this_property": ["r²SCAN single point with electric field gradients (4 atoms, 18,522 k-points, spin-polarised): 1.8 min on 16 vCPUs (Intel Xeon).", "r²SCAN single point with electric field gradients on a coarser k-mesh as a check (4 atoms, 7,260 k-points, spin-polarised): 88 s on 4 vCPUs (Intel Xeon).", "r²SCAN single point (4 atoms, 4,000 k-points, spin-polarised): 2.9 min on 4 vCPUs (Intel Xeon).", "Together these used 46 vCPU-minutes."]}}